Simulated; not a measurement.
{"series": "Core levels of the products of the adsorption of the hydrides of Si, P, S and Cl on bare amorphous InGaZnO₄", "what_changes": "the element", "about": "These values are gathered from the members' own records, and the series may have further members that aren't given here. A pair of members is compared in the methods that have both. The methods disagree on it if two put it in opposite orders, each by more than any stated margin, and it's otherwise too close to tell if one is within that margin. Signs are counted likewise. A percentage is null where the mean size is within the margin. Agreement between methods doesn't show that they're right.", "quantities": [{"quantity": "shift of the named atom's line from the free molecule's, in eV", "methods_and_checks": ["Plane-wave PAW DFT in VASP 6.6.1, as the difference of total energies with and without a core hole, corrected on a surface for the hole's periodic images. Each functional takes the same structure, which r²SCAN+rVV10 in our DFT code relaxed, mostly from a learned potential's proposal. Each element's binding energies are tied to one measured line, so the functionals' agreement on their size shows little, and it's their changes between members that test them. The runs have a frozen core, and on our test molecules r²SCAN's 2p shifts of Al, Si, P and S were on average 6 to 7% larger than all-electron PySCF's, by up to 0.6 eV, and some metals' were off by as large a share or more. A small shift whose initial- and final-state parts nearly cancel can be off by a larger one. A member with unlike atoms of an element gives the sort that its note names. Unless the quantity names an element, that atom can be of another element from one member to the next, as the one that binds comes first. Outside metals each face has its own zero, its vacuum level, so a change of binding energy between faces includes that of their potentials, and spectra wouldn't show it as it stands. Members can differ in their site and coverage, and their own records have the known errors."], "members": [{"member": "SiH4", "note": "2p3/2 of Si in SiH3, bonded to 3 H, and to O of the surface; counted from free SiH4's Si bonded to 4 H; its sort is unchecked against measurements", "r²SCAN": -0.78, "HSE06": -0.73, "PBEsol": -0.9}, {"member": "H2S", "note": "2p3/2 of S in SH, bonded to H, and to 2 Zn of the surface; counted from free H2S's S bonded to 2 H; its sort is unchecked against measurements", "r²SCAN": -1.57, "HSE06": -1.53, "PBEsol": -1.56}, {"member": "HCl", "note": "2p3/2 of Cl, bonded to 2 Zn of the surface; counted from free HCl's Cl bonded to H; its sort is unchecked against measurements", "r²SCAN": -2.83, "HSE06": -2.81, "PBEsol": -2.85}], "agreement": {"margin": 0.1, "all methods": {"on_each_member's_sign": {"agree": 3, "disagree": 0}, "on_each_pair's_order": {"agree": 3, "disagree": 0}}, "HSE06 against r²SCAN": {"on_each_member's_sign": {"agree": 3, "disagree": 0}, "on_each_pair's_order": {"agree": 3, "disagree": 0}, "mean_difference": 0.0367, "mean_absolute_difference_as_percent_of_the_mean_size": 2.1, "mean_absolute_difference_in_changes_between_members_as_percent_of_their_mean_size": 1.5}, "PBEsol against r²SCAN": {"on_each_member's_sign": {"agree": 3, "disagree": 0}, "on_each_pair's_order": {"agree": 3, "disagree": 0}, "mean_difference": -0.0433, "mean_absolute_difference_as_percent_of_the_mean_size": 2.9, "mean_absolute_difference_in_changes_between_members_as_percent_of_their_mean_size": 6.3}}}, {"quantity": "shift from the substrate's own line, of a surface atom that the species has changed, in eV", "methods_and_checks": ["Plane-wave PAW DFT in VASP 6.6.1, as the difference of total energies with and without a core hole, corrected on a surface for the hole's periodic images. Each functional takes the same structure, which r²SCAN+rVV10 in our DFT code relaxed, mostly from a learned potential's proposal. Each element's binding energies are tied to one measured line, so the functionals' agreement on their size shows little, and it's their changes between members that test them. The runs have a frozen core, and on our test molecules r²SCAN's 2p shifts of Al, Si, P and S were on average 6 to 7% larger than all-electron PySCF's, by up to 0.6 eV, and some metals' were off by as large a share or more. A small shift whose initial- and final-state parts nearly cancel can be off by a larger one. A member with unlike atoms of an element gives the sort that its note names. Unless the quantity names an element, that atom can be of another element from one member to the next, as the one that binds comes first. Outside metals each face has its own zero, its vacuum level, so a change of binding energy between faces includes that of their potentials, and spectra wouldn't show it as it stands. Members can differ in their site and coverage, and their own records have the known errors."], "members": [{"member": "SiH4", "note": "1s of surface O bonded to Ga, and to Si of the species; its sort is unchecked against measurements", "r²SCAN": 0.39, "HSE06": 0.37, "PBEsol": 0.38}, {"member": "H2S", "note": "2p3/2 of surface Zn bonded to 3 O, and to S of the species; its sort is unchecked against measurements", "r²SCAN": 0.27, "HSE06": 0.24, "PBEsol": 0.31}, {"member": "HCl", "note": "2p3/2 of surface Zn bonded to 3 O, and to Cl of the species; its sort is unchecked against measurements", "r²SCAN": 0.34, "HSE06": 0.33, "PBEsol": 0.36}], "agreement": {"margin": 0.1, "all methods": {"on_each_member's_sign": {"agree": 3, "disagree": 0}, "on_each_pair's_order": {"agree": 0, "disagree": 0, "too_close_to_tell": 3}}, "HSE06 against r²SCAN": {"on_each_member's_sign": {"agree": 3, "disagree": 0}, "on_each_pair's_order": {"agree": 1, "disagree": 0, "too_close_to_tell": 2}, "mean_difference": -0.02, "mean_absolute_difference_as_percent_of_the_mean_size": 6.0, "mean_absolute_difference_in_changes_between_members_as_percent_of_their_mean_size": null}, "PBEsol against r²SCAN": {"on_each_member's_sign": {"agree": 3, "disagree": 0}, "on_each_pair's_order": {"agree": 0, "disagree": 0, "too_close_to_tell": 3}, "mean_difference": 0.0167, "mean_absolute_difference_as_percent_of_the_mean_size": 7.0, "mean_absolute_difference_in_changes_between_members_as_percent_of_their_mean_size": null}}}]}